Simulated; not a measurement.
{"fragment": "HCHO", "formula": "CH2O", "covered_by": "Me-amd*, 4 in the cell, or 2.5 a nm²", "abbreviations": {"Me-amd": "N,N'-dimethylacetamidinate, C4H9N2"}, "face": "Rh(111)", "about": "Part of a network of reactions for the thermal atomic layer deposition of Rh on itself. The slab was cut from the crystal at rev-vdW-DF2's lattice (a = 3.811 Å), and is 6.6 Å thick, with its lowest 50% of atoms held. In rev-vdW-DF2's tests of this slab with Cl, CO and an adatom, a finer k-mesh than the energies' moved an energy of adsorption by up to 0.01 eV (0.6%), a wider cell (where the site was the same) by 0.04 eV (2.1%), and more held layers by 0.06 eV (3.0%), where the percentages are of those energies' mean size. The clean slab has no moment in rev-vdW-DF2, but r²SCAN+rVV10 has a magnetic state that is 3 meV an atom lower, which isn't used.", "method": "Plane-wave PAW DFT in our DFT code. rev-vdW-DF2 made the structures and vibrations, from starts that learned potentials proposed, and r²SCAN+rVV10, optB88-vdW and RPBE are single points on those structures. optB88-vdW is close kin to rev-vdW-DF2, so their agreement shows little. RPBE has no dispersion, so it binds large fragments too weakly, to the slab and to each other. A star marks what is adsorbed. Energies are electronic, with no zero-point energy unless they say so. PET-MAD ran with D3 dispersion. The slab is Rh100, with its lowest 50 atoms held, in a cell of 1.57 nm² by 25 Å, with a dipole correction. Its k-mesh is 2×2 shifted for structures and 3×3 for energies, which are extrapolated from a Gaussian smearing of 0.2 eV. Each energy had a search for lower electronic states. rev-vdW-DF2's also tested for a magnet, and the other methods have spin only where it found one. In a bond or a structure the slab's atoms are marked (s) and the layer's (l), and z is from the slab's highest atom under the layer alone. Atoms count as bonded within 1.22 times the sum of their covalent radii plus 0.1 Å, and hollows of different stacking aren't told apart. Wavenumbers are with the slab held still, so by the reduced mass the stretch of a bond to one of its atoms is too low, by up to about half where that atom is much the lighter. The layer is held still too, so the stretch of a heavy atom's bond to one of its light atoms can be several times too low. The layer's copies are spectators, and whatever the equation names is added to them. Every structure has that same count, which stay whole on the slab but are arranged anew, and its energy is taken against the layer alone, as its own search arranged it, which needn't be the lowest way. What is added can squeeze the spectators into the rest of a small cell, which can cost more than on a wide face at this coverage. Only a metal atom that is added, bare or in a complex, may bond to spectators, and not if one of its ligands is their like. Any other bond to one counts as another species, and so as another step. Whether such a layer would form, or last at a process's temperature, isn't tested here.", "the_layer_alone_in_rev-vdW-DF2": {"copies_by_their_bonds": {"N to 1 Rh (×2)": 4}}, "known_errors": ["Against 9 binding energies of H, O and small molecules on Ru, Rh and Ir, derived from measurements, the mean absolute error was 0.33 eV (29% of the mean size) in rev-vdW-DF2, 0.49 (43%) in r²SCAN+rVV10, 0.33 (29%) in optB88-vdW and 0.29 (25%) in RPBE. In rev-vdW-DF2, all of them were too strong. RPBE's error is mostly that of NH₃ and two alkanes, which it binds too weakly or not at all. In rev-vdW-DF2, 7 differences between them of over 0.2 eV (0.61 on average) were 25% off, and 100% had the right sign. So rev-vdW-DF2 missed our pass mark (0.2 eV and 25%, with differences under 50% off and 85% right in sign). Trends between faces are barely tested. No measured case had a halogen, a precursor or a large ligand, or was on Mo or a compound.", "That check is of clean faces. Among spectators only two values were checked, water's binding among O on Ru and CO's barrier to burning among O on Rh (with 0.44 of a layer, against the measured 0.5), and the mean absolute error was 0.18 eV (20% of the mean size) in rev-vdW-DF2, 0.33 (37%) in r²SCAN+rVV10, 0.18 (21%) in optB88-vdW and 0.27 (30%) in RPBE. These are too few for a pass.", "A lower arrangement may exist. A fragment that is no step's reactant has seldom had such a start.", "Of 161 random states and tops on covered faces, a search twice as long from another seed found one lower by over 0.1 eV for 29 (18%), by 1.12 eV at most, and only a higher one for 25. It found one for 1 of the 2 that had none.", "In 14 random cases with no spin in the narrower cells, VASP's r²SCAN+rVV10 gave the saddles' heights over their two ends within 0.008 eV of this program's on average (1.0% of their mean size), and 0.04 eV at worst."], "search": "The learned potential PET-MAD relaxed 73 starts, and then 32 changes to the lowest. Another learned potential relaxed the lowest again. DFT relaxed 4 of the proposed structures.", "reaction": "HCHO(g) → HCHO*", "its_energy_eV": {"covered": {"rev-vdW-DF2": -1.21, "r²SCAN+rVV10": -1.48, "optB88-vdW": -1.23, "RPBE": -0.21, "range": "1.27 eV, 123% of their mean size (0.27 eV without RPBE)", "signs": "agree"}, "clean": {"rev-vdW-DF2": -1.13, "r²SCAN+rVV10": -1.4, "optB88-vdW": -1.11, "RPBE": -0.34}}, "rise_from_the_clean_face_eV": {"rev-vdW-DF2": -0.08, "r²SCAN+rVV10": -0.08, "optB88-vdW": -0.11, "RPBE": 0.13, "range": "0.24 eV, of values near zero (0.03 eV without RPBE)", "signs": "differ, but only by RPBE's"}, "in_rev-vdW-DF2": {"bonded": "C to 1 Rh; O to 2 Rh", "bonded_on_the_clean_face": "C to 1 Rh; O to 2 Rh", "bonds_to_the_slab_Å": {"C1–Rh(s)": [2.08], "O4–Rh(s)": [2.17, 2.19]}, "own_bonds_Å": {"C1–H2": 1.11, "C1–H3": 1.11, "C1–O4": 1.39}, "bader_charge_e": -0.53, "bader_charges_e": {"C1": 0.41, "H2": 0.01, "H3": 0.01, "O4": -0.95}, "work_function_eV": {"the_layer_alone": 3.09, "with_it": 3.11}, "wavenumbers_cm-1": "139 208 239 351 496 630 909 1072 1120 1389 2844 2917", "to_the_nearest_spectators_Å": ["O4–H(l) 2.60", "H3–H(l) 2.86", "H2–H(l) 3.44"], "structure_Å": "C1 0.00 0.00 1.86; H2 0.92 0.34 2.37; H3 -0.93 0.34 2.36; O4 0.00 -1.37 1.64; Rh(s) 0.01 0.79 -0.06; Rh(s) -1.30 -1.54 -0.09; Rh(s) 1.35 -1.54 -0.08; H(l) 1.46 -2.84 3.21; H(l) -3.68 0.17 3.09; H(l) 4.19 -0.72 2.14"}, "notes": ["Some of the clean face's values are from a cell of another width."], "run_times": ["a search for a fragment's layers with the learned potential PET-MAD (220 atoms): 6,507 s on 16 vCPUs (AMD EPYC).", "anneals by molecular dynamics, and relaxations with a learned potential, and not DFT (160 atoms): 91 s on one shared H100.", "relaxations with a learned potential, and not DFT, 2 runs (160 to 164 atoms): 2 s each on one shared H100.", "rev-vdW-DF2 relaxation of a slab in our DFT code, 8 runs (160 to 164 atoms): 304 to 1,738 s each on 16 vCPUs (AMD EPYC, Intel Xeon).", "rev-vdW-DF2 single point on a slab in our DFT code, with a search for lower electronic states, 4 runs (160 to 164 atoms): 145 to 1,406 s each on 16 vCPUs (AMD EPYC, Intel Xeon).", "a search for a fragment's poses with the learned potential PET-MAD (104 atoms): 152 s on 16 vCPUs (Intel Xeon).", "a search for a fragment's poses among spectators with the learned potential PET-MAD (164 atoms): 770 s on 16 vCPUs (AMD EPYC).", "r²SCAN+rVV10 single point on a slab in our DFT code, with a search for lower electronic states, 2 runs (160 to 164 atoms): 377 to 426 s each on 16 vCPUs (AMD EPYC).", "optB88-vdW single point on a slab in our DFT code, with a search for lower electronic states, 2 runs (160 to 164 atoms): 114 to 123 s each on 16 vCPUs (AMD EPYC).", "RPBE single point on a slab in our DFT code, with a search for lower electronic states, 2 runs (160 to 164 atoms): 102 to 175 s each on 16 vCPUs (AMD EPYC).", "rev-vdW-DF2 force constants of an adsorbate by finite differences in our DFT code (164 atoms): 1,324 s on 16 vCPUs (Intel Xeon)."]}